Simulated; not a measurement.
{"formula": "PuRh3", "space_group": "Pm-3m", "property": "plasma frequency and Fermi velocity", "method": {"name": "r²SCAN", "program": "The DFT code and BoltzTraP2 26.3.1", "known_error": "In our tests on 28 metals, its plasma frequencies missed the measured ones by 13% in the median and were mostly too high, most of all in the magnets Fe and FeSn, at 1.7 and 2.6 times the measured."}, "notes": ["BoltzTraP2 interpolated the bands from 972 irreducible k-points. The sums over the Fermi surface are at 300 K, without spin–orbit coupling, averaged over magnetic domains. The plasma frequency is Drude's, unscreened. All electrons are taken to have one mean free path λ, which isn't calculated. Correlations that make electrons heavier are left out.", "In reality an actinide's 5f bands are much changed by spin–orbit coupling and by correlation, which are left out, so these figures are only a rough guide wherever those bands reach the Fermi level.", "These are the figures of the magnetic order that is given, and can change much with that order.", "The remaining notes are on the crystal's structure and ground state.", "A partly filled 5f shell has several states in r²SCAN, and a calculation can end in one that is up to 0.1 eV per atom above the lowest, with another gap and another ranking of the magnetic orders. In our tests, r²SCAN's volumes for metals with moments on plutonium ran from 6% too small to 10% too large.", "The ground state's moments on plutonium are the spins alone, without the orbital moments that spin–orbit coupling brings. The real moments on plutonium, and their order, may be quite different, and in many such metals they vanish.", "DFT can miss strong correlation in the 5f bands of plutonium, so the real states at the Fermi level may be quite different.", "r²SCAN can give a metal moments that are too large, or that the real one lacks, and can choose the wrong order."], "structure": {"cell": {"a": 4.018}, "sites": [["Pu", "1a", 0, 0, 0], ["Rh", "3c", 0, 0.5, 0.5]], "relaxed_in": "r²SCAN", "starting_structure": "a measured one from the Crystallography Open Database"}, "values": {"plasma_frequency_eV": 5.53, "rms_fermi_velocity_1e5_m_per_s": 4.9, "resistivity_times_mean_free_path_1e-16_ohm_m2": 8.2}, "ground_state": {"method": "r²SCAN", "program": "dft", "energy_above_hull_meV_per_atom": 0, "magnetic_order": "antiferromagnetic"}, "notes_on_the_results": {"notes": ["On their own k-mesh, these sums have 0.79 states per eV and atom at the Fermi level."]}, "run_times": {"this_property": ["r²SCAN single point with band energies, 8 runs (8 atoms, 1,728 k-points, spin-polarised): from 65 s (bands at 164 k-points) to 1.7 min (bands at 486 k-points) on 16 vCPUs (AMD EPYC), summing to 10 min.", "BoltzTraP2, band interpolation and Boltzmann transport, 4 runs (8 atoms, 16 bands): from 6 s (69 irreducible k-points) to 18 s (972 irreducible k-points) on 4 vCPUs (AMD EPYC), summing to 41 s.", "Together these used 2.8 vCPU-hours."]}}